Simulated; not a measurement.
{"formula": "C8H13I2NO", "space_group": "P2_1", "property": "orbital make-up of the electronic states", "method": {"name": "r²SCAN+rVV10, with Löwdin's projections of the states", "program": "our DFT code", "known_error": "In our tests on 61 crystals, our DFT code and VASP agreed within 0.05 eV on a centre and 1 point on a share nine times in ten, but another choice of orbitals often changes a share by 10 to 60% of itself, and typically moves a centre by 0.1 eV, or by 0.3 for an early metal's d and 0.7 for a metal's p."}, "notes": ["Our DFT code projects the states on free atoms' orbitals, made orthogonal by Löwdin's method, and our own script averages over energy, so counts and shares are approximate.", "A shell's centre is the mean energy of the middle 80% of its filled states, over all its element's atoms, and its marks are the means around their 10% and 90% points. Its count includes its share of the bonds, so a formally empty shell has one too.", "Energies are from the valence-band top, and states are counted down to −12 eV. A shell may have gaps between its marks, so its centre is a mean and needn't be a level. Weight in a distant band can pull a mark far out, and the centre too.", "The shares of the highest filled and the lowest empty state are means over any states that are degenerate with them. Those within 0.3 eV can differ, since a flatter band nearby can outweigh that state.", "The rest of the states lies in shells that aren't named, such as most elements' outer s, or in no orbital, as between the atoms.", "These states are calculated without spin–orbit coupling, which would split I 5p.", "The remaining notes are on the crystal's structure and ground state.", "In a crystal of molecules, the gap in r²SCAN+rVV10 was typically 35 to 45% narrower than by G₀W₀ in our tests.", "With spin–orbit coupling a gap in r²SCAN+rVV10 is usually too narrow, so it needn't be nearer the real one than the gap without."], "caution": "Some of these results are doubtful; see the notes after them.", "structure": {"cell": {"a": 8.616, "b": 7.344, "c": 9.227, "beta": 96.38}, "sites": [["C", "2a", 0.0153, 0, 0.1941], ["C", "2a", 0.1449, 0.0124, 0.3183], ["C", "2a", 0.1436, 0.5024, 0.7517], ["C", "2a", 0.2854, 0.5116, 0.8552], ["C", "2a", 0.2896, 0.5112, 0.0001], ["C", "2a", 0.3102, 0.0147, 0.275], ["C", "2a", 0.3118, 0.7936, 0.4633], ["C", "2a", 0.4077, 0.9509, 0.414], ["H", "2a", 0.0251, 0.115, 0.1204], ["H", "2a", 0.0264, 0.8766, 0.1293], ["H", "2a", 0.0805, 0.7426, 0.3726], ["H", "2a", 0.0934, 0.8874, 0.5126], ["H", "2a", 0.1264, 0.1317, 0.3853], ["H", "2a", 0.1879, 0.5047, 0.06], ["H", "2a", 0.3205, 0.9193, 0.1853], ["H", "2a", 0.3276, 0.7666, 0.5799], ["H", "2a", 0.3309, 0.6682, 0.4046], ["H", "2a", 0.3411, 0.1502, 0.2389], ["H", "2a", 0.3925, 0.5172, 0.8038], ["H", "2a", 0.4151, 0.0592, 0.4959], ["H", "2a", 0.4737, 0.409, 0.6011], ["O", "2a", 0.1562, 0.4954, 0.6207], ["N", "2a", 0.1452, 0.8501, 0.4209], ["I", "2a", 0.0712, 0.9958, 0.7639], ["I", "2a", 0.4945, 0.0193, 0.872]], "relaxed_in": "r²SCAN+rVV10", "starting_structure": "a measured one from the Crystallography Open Database"}, "values": {"filled_shells": {"C 2p": {"electrons_per_atom": 2.8, "centre_eV": -5.1, "lower_mark_eV": -9.0, "upper_mark_eV": -2.5}, "H 1s": {"electrons_per_atom": 0.7, "centre_eV": -5.69, "lower_mark_eV": -10.0, "upper_mark_eV": -3.1}, "O 2p": {"electrons_per_atom": 4.6, "centre_eV": -3.42, "lower_mark_eV": -6.7, "upper_mark_eV": -0.7}, "N 2p": {"electrons_per_atom": 3.6, "centre_eV": -7.41, "lower_mark_eV": -10.3, "upper_mark_eV": -4.0}, "I 5p": {"electrons_per_atom": 5.3, "centre_eV": -0.78, "lower_mark_eV": -3.4, "upper_mark_eV": 0.0}}, "shares_within_0.3_eV_of_the_valence_band_top_percent": {"I 5p": 89, "C 2p": 4, "O 2p": 2, "N 2p": 2, "H 1s": 1, "the rest": 2}, "shares_within_0.3_eV_of_the_conduction_band_bottom_percent": {"C 2p": 68, "O 2p": 19, "I 5p": 5, "H 1s": 4, "the rest": 4}, "shares_of_the_highest_filled_state_percent": {"I 5p": 91, "C 2p": 3, "N 2p": 3, "O 2p": 2, "H 1s": 1, "the rest": 1}, "shares_of_the_lowest_empty_state_percent": {"C 2p": 69, "O 2p": 19, "H 1s": 4, "I 5p": 4, "the rest": 5}}, "ground_state": {"method": "r²SCAN+rVV10", "program": "our DFT code", "energy_above_hull_meV_per_atom": 169, "magnetic_order": "none"}, "notes_on_the_results": {"notes": ["What a shell has below the lowest energy that is counted, as in the 2s bands of N, O and F, is left out, so its count can be short. That limit may run through a band here, so the marks and centres of H 1s and N 2p may depend on it."]}, "run_times": {"this_property": ["Our DFT code, r²SCAN+rVV10 single point with density of states (50 atoms, 36 k-points, 336-point k-mesh for the density of states): 2.3 min on 16 vCPUs (AMD EPYC)."]}}